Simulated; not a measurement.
{"formula": "CaAlF5", "space_group": "P2_1/c", "property": "large polarons", "method": {"name": "r²SCAN, by Fröhlich's model and Feynman's solution of it, from the band masses, the Born charges and the vibrations at Γ", "program": "dft", "known_error": "In our tests on six simple semiconductors and halides, the electrons' coupling lay within 20% of the value that follows from measurements in five (listed by Devreese, arXiv:cond-mat/0004497) and was half of it in CuCl (whose measured phonon we took from memory), and holes, edges of d or f bands and compounds of Pb, Bi or Po weren't tested."}, "notes": ["Masses are in electron masses, at the polar phonons' energy from each band edge, and α is the Fröhlich coupling. The model leaves out short-range forces, which can trap a carrier whatever its α.", "The remaining notes are on the crystal's structure and ground state.", "The gap of a halide in r²SCAN is typically 25 to 35% too narrow, by our tests."], "caution": "Some of these results are doubtful; see the notes after them.", "structure": {"cell": {"a": 5.334, "b": 9.83, "c": 7.305, "beta": 109.8}, "sites": [["Ca", "4e", 0.0297, 0.0199, 0.2552], ["Al", "4e", 0.3952, 0.247, 0.5996], ["F", "4e", 0.1182, 0.1265, 0.5562], ["F", "4e", 0.1518, 0.1184, 0.0089], ["F", "4e", 0.3418, 0.6383, 0.3616], ["F", "4e", 0.3634, 0.212, 0.341], ["F", "4e", 0.3879, 0.6092, 0.8159]], "relaxed_in": "r²SCAN", "starting_structure": "a calculated one from the Materials Project"}, "values": {"electron_frohlich_coupling": 4.11, "electron_polaron_binding_meV": 252, "electron_polaron_mass_m_e": 1.5, "hole_frohlich_coupling": 18.0, "hole_polaron_binding_meV": null, "hole_polaron_mass_m_e": null, "mean_longitudinal_polar_phonon_meV": 58}, "ground_state": {"method": "r²SCAN", "program": "dft", "energy_above_hull_meV_per_atom": 7, "magnetic_order": "none"}, "notes_on_the_results": {"notes": ["ε∞ is 1.97 and ε₀ is 5.99, and 1/ε∞ − 1/ε₀, as a mean over directions, is 0.340. The longitudinal polar modes that screen most lie between 33 and 94 meV.", "Electrons, at Γ: the conductivity mass is 0.57, and α uses ⟨√m⟩² = 0.57. Summed over the polar modes, α is 4.11, and with a mean phonon of 58 meV the length √(ħ/2mω) is 10.7 Å. The polaron is bound by 252 meV, and its mass is 1.5.", "Holes, at Γ: the conductivity mass is 8.5, and α uses ⟨√m⟩² = 11. Summed over the polar modes, α is 17.98, and with a mean phonon of 58 meV the length √(ħ/2mω) is 2.5 Å. The polaron is bound by 2150 meV, and its mass is 40000. With the band's anisotropy, the coupling is taken to add to the polaron's mass as α = 22.55 would in a round band. By direction and band, the masses run from about 4.0 to 37 or more, so one mass stands for them only roughly. The polaron's binding and mass count as no value, since so strongly coupled a carrier may well trap itself and hop, which a large polaron's model doesn't describe."]}, "run_times": {"this_property": ["r²SCAN DFPT Γ-point phonons, permittivity and Born charges with their ground state (28 atoms, 36 k-points, further k-points of its own for the field's response): 82 s on 16 vCPUs (AMD EPYC).", "r²SCAN single point with band energies (28 atoms, 36 k-points, bands at 105 k-points): 22 s on 16 vCPUs (AMD EPYC).", "Together these used 28 vCPU-minutes."]}}